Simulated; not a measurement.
{"formula": "Cu7Al3", "space_group": "C2/m", "property": "Bader charges", "method": {"name": "r²SCAN, with Bader's analysis of the density", "program": "our DFT code", "known_error": "In our tests on over 100 crystals, our DFT code's and VASP's mean charges of an element differed by 0.01 e in the median, and by about 0.3 e at most, in perchlorates, where our DFT code's match a calculation with all the electrons."}, "notes": ["Sites are numbered by element in the order of the structure's list, and are given only where an element's atoms differ by 0.05 e or more.", "A Bader charge is not an oxidation state: in a salt it's usually smaller, and in an alloy it also counts how the atoms share the space.", "Our own script averages the atoms' charges, and gives any maximum of the density on a bond between two like atoms of a non-metal or metalloid to those atoms.", "Electrons between the atoms, as in an electride, count as an atom's unless the density has a maximum there."], "structure": {"cell": {"a": 13.208, "b": 3.75, "c": 5.125, "beta": 105.23}, "sites": [["Cu", "2a", 0, 0, 0], ["Cu", "4i", 0.2007, 0, 0.6086], ["Cu", "4i", 0.3987, 0, 0.1939], ["Cu", "4i", 0.4019, 0, 0.6952], ["Al", "2c", 0, 0, 0.5], ["Al", "4i", 0.1965, 0, 0.1135]], "relaxed_in": "r²SCAN", "starting_structure": "a calculated one from the Alexandria database"}, "values": {"mean_charges_e": {"Cu": -0.66, "Al": 1.53}, "charges_of_unlike_sites_e": {"Cu1": -0.63, "Cu2": -0.83, "Cu3": -0.73, "Cu4": -0.42, "Al1": 1.58, "Al2": 1.51}, "mean_basin_volumes_Å3": {"Cu": 14.2, "Al": 7.6}}, "ground_state": {"method": "r²SCAN", "program": "our DFT code", "energy_above_hull_meV_per_atom": 25, "magnetic_order": "none"}, "notes_on_the_results": {"notes": ["The remaining notes are on the crystal's structure and ground state.", "Another structure of this formula, one built by analogy with a form of Cu₇In₃, in space group P-1, lies 13 meV per atom below the crystal."]}, "run_times": {"this_property": ["Our DFT code, r²SCAN single point with Bader charges (10 atoms, 800 k-points): 22 s on 16 vCPUs (AMD EPYC)."]}}